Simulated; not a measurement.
{"formula": "CsFe2Se3", "space_group": "Cmcm", "property": "relaxed structure and formation energy", "method": {"name": "r²SCAN+rVV10", "program": "dft", "known_error": "On compounds with a large volume per atom in our tests, it missed measured formation enthalpies by 0.06 eV per atom and volumes by 1.7% on average. Its competing phases and elements may have used any of our builds. Put on one zero, their energies agreed within 0.13 meV per atom in nine of ten, but about one magnetic run in fifty ended in another state."}, "notes": ["The hull is built from a list of measured and predicted phases of these elements, in the same method. Most of those were relaxed by a learned potential and then loosely by DFT, which in a few left the potential's cell as it was.", "In our tests the cohesive energies of 22 transition metals missed by 0.4 eV per atom on average, and a compound carries its elements' errors in proportion.", "A label such as Se1 counts that element's sites, in the structure's order.", "The formation energy is relative to bcc Cs, ferromagnetic bcc Fe and trigonal Se.", "Our list of phases has no other structure of this formula, so none was compared.", "Its gap is called direct or indirect in the zone of the magnetic cell, which is twice as large as the crystal's primitive cell and folds its bands.", "Without a U, the gap in r²SCAN+rVV10 of a compound with moments on an open d shell can be several times too narrow.", "r²SCAN+rVV10 can choose the wrong magnetic order, or give one to a crystal that really has none."], "values": {"formation_energy_eV_per_atom": -0.822, "energy_above_hull_meV_per_atom": 0, "cohesive_energy_eV_per_atom": 3.94, "band_gap_eV": 1.29, "gap_is_direct": false, "least_direct_gap_eV": 1.35, "density_g_per_cm3": 4.85, "volume_Å3_per_atom": 27.47, "magnetic_order": "antiferromagnetic", "kind_of_order_is_decided_in_this_method": true, "net_moment_μB_per_formula_unit": 0.0, "dimensions_of_bonding": 3, "is_polar": false, "nearest_neighbours_Å": {"Fe–Se": 2.34, "Cs–Se": 3.68}, "neighbours": {"Cs": "10 Se at 3.68 to 3.95 Å", "Fe": "4 Se (2 at 2.34 and 2 at 2.44 Å) and 3 Fe (1 at 2.69 and 2 at 2.87 Å) [FeSe₄ tetrahedron, angles 106 to 114°]", "Se1": "4 Fe at 2.44 Å and 2 Cs at 3.83 Å", "Se2": "2 Fe at 2.34 Å (76° apart) and 4 Cs (2 at 3.68, 1 at 3.74 and 1 at 3.95 Å)"}, "lowest_mixture_of_other_formulas": [{"formula": "CsFeSe2", "space_group": "Immm", "share_of_atoms": 0.667, "formation_energy_eV_per_atom": -0.975, "structure_is_by_analogy": true}, {"formula": "FeSe", "space_group": "P4/nmm", "share_of_atoms": 0.333, "formation_energy_eV_per_atom": -0.382, "structure_is_from": "the Materials Project"}], "energy_above_that_mixture_meV_per_atom": -45}, "structure": {"cell": {"a": 9.711, "b": 11.84, "c": 5.733}, "sites": [["Cs", "4c", 0, 0.1626, 0.25], ["Fe", "8e", 0.3615, 0, 0], ["Se", "4c", 0, 0.6225, 0.25], ["Se", "8g", 0.2295, 0.8874, 0.25]], "relaxed_in": "r²SCAN+rVV10", "before_relaxation": {"source": "a calculated one from the Materials Project", "space_group": "Cmcm", "cell": {"a": 9.629, "b": 12.278, "c": 6.086}, "sites": [["Cs", "4c", 0, 0.162, 0.25], ["Fe", "8e", 0.3636, 0, 0], ["Se", "4c", 0, 0.6219, 0.25], ["Se", "8g", 0.2327, 0.8908, 0.25]]}}, "measured": ["The measured magnetic order is antiferromagnetic, in stripes, ferromagnetic along rungs and antiferromagnetic along legs, at low temperature (quoted by Takahashi et al., Materials, 2022).", "The measured ordered moment of its Fe atoms is 1.71 μB, at 4 K, by neutron diffraction, on a single crystal (Chi et al., arXiv:1606.09223, 2016).", "The measured Néel temperature is 175 K (Du et al., Physical Review B, 2012).", "The measured Debye temperature is 164 K, from the low-temperature heat capacity, on a single crystal (Du et al., Physical Review B, 2012).", "A real order can be non-collinear, or repeat over a longer distance than any of the few arrangements that are calculated.", "An ordered moment that is measured by neutrons includes the orbital part, and in an antiferromagnet is lowered by zero-point fluctuations of the spins, while a calculated one is the spin within a sphere."], "notes_on_the_results": {"notes": ["DFT reaches this structure both by itself and after a learned potential has taken the relaxation's first steps. No distortion of lower symmetry was looked for, except any that an order of spins or orbitals brings, so the crystal may be unstable against one.", "Through its 4 Se, Fe shares edges with 3 Fe, and corners with 2 Fe (Fe–Se–Fe 107°). That count leaves out Cs.", "The relaxed crystal is itself among the listed phases, one from the Materials Project, and the Materials Project or the COD lists a sample in its space group."]}, "run_times": {"relaxation_and_ground_state": ["r²SCAN+rVV10 single point (12 atoms, 32 k-points, spin-polarised): 61 s on 4 vCPUs (AMD EPYC).", "r²SCAN+rVV10 single point, 4 runs (spin-polarised, light settings): from 30 s to 53 s (both of those: 12 atoms, 175 k-points) on 16 vCPUs (AMD EPYC), summing to 2.5 min.", "r²SCAN+rVV10 relaxation, 9 runs: from 10 s (12 atoms, 128 k-points, 2 steps) to 72 s (24 atoms, 12 k-points, spin-polarised, 7 steps) on 16 vCPUs, summing to 4.7 min.", "r²SCAN+rVV10 single point (12 atoms, 24 k-points, spin-polarised): 15 s on 4 vCPUs (AMD EPYC).", "r²SCAN+rVV10 single point, 31 runs: from 8 s (12 atoms, 175 k-points, light settings) to 50 s (24 atoms, 90 k-points, spin-polarised, light settings) on 16 vCPUs (AMD EPYC), summing to 12 min.", "r²SCAN+rVV10 single point with band energies, 2 runs (24 atoms, 64 k-points, spin-polarised): 49 s (bands at 32 k-points) and 74 s (bands at 89 k-points) on 16 vCPUs (AMD EPYC).", "Together these used 5.7 vCPU-hours."]}}